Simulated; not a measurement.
{"formula": "Ca2InNbO6", "space_group": "P2_1/c", "property": "surface energy and band edges", "of": {"face": "(0 1 0)", "termination": "O, with O at 0.56 Å beneath it as cut"}, "method": {"name": "r²SCAN on a slab, with HSE06 for the band edges that are marked so", "program": "dft", "known_error": "In our tests on ten faces, ionisation energies were on average 0.4 eV off in HSE06 and 0.8 in r²SCAN, and up to 1.1 and 1.7 too low (MgO), and seven faces' affinities 0.3 and 0.4 eV off on average, and up to 0.9 and 1.2; the surface energy is untested."}, "notes": ["The band edges are the crystal's own, and leave out the face's states in the gap.", "The cut isn't flat, but goes round some atoms.", "The cut breaks 18.3 Ca–O (2.36 to 2.86 Å) and 9.2 In–O (2.15 to 2.17 Å) bonds per nm², for the two new faces together.", "The slab is bare and stoichiometric. A learned potential (PET-OMat) chose its cut and starting positions, from which r²SCAN relaxed it, with its middle held. A reconstruction may have been missed.", "The remaining notes are on the crystal's structure and ground state.", "In a wide-gap oxide of Ti, V, Nb, Ta, Mo or W, the gap in r²SCAN is typically 0 to 15% below the measured edge of absorption, by our tests."], "caution": "Some of these results are doubtful; see the notes after them.", "values": {"surface_energy_J_per_m2": 1.41, "ionisation_energy_eV": 7.36, "electron_affinity_eV": 3.32, "ionisation_energy_hse06_eV": 8.09, "electron_affinity_hse06_eV": 3.02, "gap_at_face_eV": 2.86, "filled_surface_states_above_valence_top_eV": 0.54, "empty_surface_states_below_conduction_bottom_eV": 0.64, "tensile_surface_stress_averaged_over_directions_N_per_m": -0.1, "outer_atoms_move_out_from_slab_middle_A": {"O": -0.11}}, "structure": {"cell": {"a": 5.512, "b": 5.722, "c": 9.634, "beta": 124.74}, "sites": [["Ca", "4e", 0.2327, 0.0552, 0.7473], ["In", "2a", 0, 0, 0], ["Nb", "2d", 0.5, 0, 0.5], ["O", "4e", 0.1564, 0.1897, 0.4486], ["O", "4e", 0.2547, 0.7123, 0.4403], ["O", "4e", 0.3669, 0.0407, 0.2609]], "relaxed_in": "r²SCAN", "starting_structure": "a calculated one from the Open Quantum Materials Database", "slab": {"atoms": 60, "thickness_A": 17.2, "surface_cell": {"a": 5.51, "b": 7.92, "gamma": 90.2}}}, "ground_state": {"method": "r²SCAN", "program": "dft", "energy_above_hull_meV_per_atom": 0, "magnetic_order": "none"}, "notes_on_the_results": {"notes": ["The surface stress isn't converged with thickness: a thinner slab gives -0.5 N/m.", "Another cut of this face gives 1.33 J/m²."]}, "run_times": {"this_property": ["The learned potential PET-OMat, first guess at the structure, which DFT may not use (20 atoms): 8 s on 4 vCPUs (AMD EPYC).", "The learned potential PET-OMat, screening and relaxations of candidate slabs, 3 runs (at most 128 atoms): from 2.2 min (1 face) to 14 min (14 faces) on 16 vCPUs (AMD EPYC), summing to 20 min.", "r²SCAN relaxation in a fixed cell, 8 runs (9 k-points, cell with vacuum): from 20 s (40 atoms, 8 steps) to 93 s (60 atoms, 6 steps) on 16 vCPUs, summing to 5.3 min.", "r²SCAN single point, 10 runs (cell with vacuum): from 10 s (40 atoms, 9 k-points) to 70 s (60 atoms, 16 k-points) on 16 vCPUs (Intel Xeon), summing to 6.2 min.", "r²SCAN single point, 6 runs: from 20 s (20 atoms, 60 k-points) to 57 s (40 atoms, 6 k-points, cell with vacuum) on 4 vCPUs (Intel Xeon), summing to 3.8 min.", "r²SCAN single point with band energies, 4 runs (60 atoms, cell with vacuum): from 72 s (12 k-points, bands at 29 k-points) to 2.5 min (16 k-points, bands at 38 k-points) on 16 vCPUs (Intel Xeon), summing to 7.5 min.", "r²SCAN single point with band energies, 2 runs (20 atoms, bands at 1 k-point): 12 s (24 k-points) and 15 s (36 k-points) on 4 vCPUs (Intel Xeon).", "HSE06 single point with band energies (20 atoms, 24 k-points, bands at 5 k-points): 51 s on 16 vCPUs (Intel Xeon).", "HSE06 single point, 4 runs (40 atoms, cell with vacuum): from 49 s (6 k-points) to 1.9 min (9 k-points) on 16 vCPUs (Intel Xeon), summing to 5.5 min.", "Together these used 12 vCPU-hours.", "These runs were for 4 cuts of its faces together."]}}